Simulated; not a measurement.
{"formula": "BiVO4", "space_group": "I4_1/amd", "property": "relaxed structure and ground state", "method": {"name": "PBE", "program": "dft", "in_general": "The crystal is relaxed with density functional theory in a plane-wave PAW code, using PBE, a GGA functional, with spin. DFT starts from a learned potential's guess (PET-MAD or PET-OMat) where that lies near the starting structure, and from the starting structure too where the guess goes far. A few collinear magnetic orders are tried wherever a moment survives, and the relaxation keeps the starting symmetry unless such an order lowers it. All this is at 0 K, for perfectly ordered crystals, without zero-point energy, spin–orbit coupling, a Hubbard U or long-range dispersion forces.", "caveats": ["Spin–orbit coupling, which is left out, may narrow this gap. In our tests on 266 insulators with bismuth, pooled over methods from PBE and r²SCAN to hybrids and G₀W₀, it took 0.45 eV off the gap in the median, and up to 1.7."]}, "values": {"volume_Å3_per_atom": 14.77, "density_g_per_cm3": 6.07, "formation_energy_eV_per_atom": -1.978, "band_gap_eV": 2.69, "least_direct_gap_eV": 2.69, "magnetic_order": "none"}, "structure": {"origin_choice": 2, "cell": {"a": 7.4, "c": 6.472}, "sites": [["Bi", "4a", 0, 0.75, 0.125], ["V", "4b", 0, 0.25, 0.375], ["O", "16h", 0, 0.0697, 0.2059]], "relaxed_in": "PBE", "starting_structure": "a measured one from the Crystallography Open Database", "before_relaxation": {"space_group": "I4_1/amd", "origin_choice": 2, "cell": {"a": 7.303, "c": 6.584}, "sites": [["Bi", "4a", 0, 0.75, 0.125], ["V", "4b", 0, 0.25, 0.375], ["O", "16h", 0, 0.072, 0.208]]}}, "measured": ["Measured at an unlisted temperature: a = 7.303 Å and c = 6.584 Å (Neues Jahrbuch für Mineralogie, Monatshefte, page 151, 1981; COD 9011741). The relaxed volume is 0.9% larger. In the measured cell, the relaxed fractional coordinates put every atom within 0.03 Å of its measured place."], "notes_on_the_results": {"notes": ["Relaxed BiVO₄: space group I4_1/amd, 12 atoms in the primitive cell, 14.77 Å³ per atom, 6.07 g/cm³", "Neighbours: Bi has 8 O (4 at 2.42 and 4 at 2.52 Å) [distorted BiO₈ triangular dodecahedron]. V has 4 O at 1.73 Å [VO₄ tetrahedron, angles 101 to 114°]. O has 1 V at 1.73 Å and 2 Bi at 2.42 and 2.52 Å. The shortest Bi–V distance is 3.24 Å.", "Formation energy: −1.978 eV per atom, from rhombohedral Bi (space group R-3m), bcc V (space group Im-3m) and O₂ molecules.", "Magnetism: no moments survive from a start with parallel spins.", "Band gap (PBE): 2.69 eV, direct, at a point near k = (0.02, 0.02, 0.65). Spin–orbit coupling, which is left out, may narrow this gap. In our tests on 266 insulators with bismuth, pooled over methods from PBE and r²SCAN to hybrids and G₀W₀, it took 0.45 eV off the gap in the median, and up to 1.7. Here k is in the reciprocal axes of the conventional cell."]}, "run_times": {"this_calculation": ["PBE single point, 2 runs (12 atoms): 6 s (6×6×6 k-mesh) and 10 s (4×4×4 k-mesh, spin-polarised) on 4 vCPUs.", "PBE relaxation (12 atoms, 4×4×4 k-mesh, 6 steps): 12 s on 4 vCPUs (Intel Xeon).", "PBE single point with band energies, 3 runs (12 atoms, 45 k-points): from 9 s (bands at 17 k-points) to 17 s (bands at 61 k-points) on 4 vCPUs (Intel Xeon), summing to 36 s.", "Together these used 4.3 vCPU-minutes."]}}